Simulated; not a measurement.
{"formula": "Hf2CAs", "space_group": "R3m", "property": "orbital make-up of the electronic states", "method": {"name": "r²SCAN, with Löwdin's projections of the states", "program": "our DFT code", "known_error": "In our tests on 61 crystals, our DFT code and VASP agreed within 0.05 eV on a centre and 1 point on a share nine times in ten, but another choice of orbitals often changes a share by 10 to 60% of itself, and typically moves a centre by 0.1 eV, or by 0.3 for an early metal's d and 0.7 for a metal's p."}, "notes": ["Our DFT code projects the states on free atoms' orbitals, made orthogonal by Löwdin's method, and our own script averages over energy, so counts and shares are approximate.", "A shell's centre is the mean energy of the middle 80% of its filled states, over all its element's atoms, and its marks are the means around their 10% and 90% points. Its count includes its share of the bonds, so a formally empty shell has one too.", "Energies are from the Fermi level, and states are counted down to −17 eV. A shell may have gaps between its marks, so its centre is a mean and needn't be a level. Weight in a distant band can pull a mark far out, and the centre too.", "Densities of states are of both spins, and are converged to about 5%, except beside narrow peaks and in dips. Those at the Fermi level are averaged over about 0.1 eV, so beside a steep edge they take in its tail.", "The rest of the states lies in shells that aren't named, such as most elements' outer s, or in no orbital, as between the atoms. Most metals' empty p shells aren't projected on, so their neighbours' counts and shares take in part of that weight.", "These states are calculated without spin–orbit coupling, which would split Hf 5d."], "values": {"filled_shells": {"Hf 5d": {"electrons_per_atom": 2.9, "centre_eV": null, "lower_mark_eV": null, "upper_mark_eV": -0.4}, "C 2p": {"electrons_per_atom": 3.4, "centre_eV": -3.25, "lower_mark_eV": -5.1, "upper_mark_eV": -1.8}, "As 4s": {"electrons_per_atom": 1.5, "centre_eV": -10.97, "lower_mark_eV": -12.2, "upper_mark_eV": -8.1}, "As 4p": {"electrons_per_atom": 3.8, "centre_eV": -2.89, "lower_mark_eV": -5.3, "upper_mark_eV": -0.6}}, "states_at_the_fermi_level_per_eV_per_atom": 0.46, "mean_states_per_eV_per_atom_in_ranges_from_the_fermi_level": {"−1.5 to 0 eV": 0.43, "−0.3 to 0 eV": 0.61, "0 to 0.3 eV": 0.39, "0 to 1.5 eV": 0.18}, "shares_at_the_fermi_level_percent": {"Hf 5d": 69, "As 4p": 20, "C 2p": 7, "As 4s": 1, "the rest": 4}, "states_at_the_fermi_level_per_eV_per_atom_of_its_element": {"Hf 5d": 0.64, "C 2p": 0.12, "As 4s": 0.01, "As 4p": 0.37}}, "structure": {"cell": {"a": 3.428, "c": 18.698}, "sites": [["Hf", "3a", 0, 0, 0], ["Hf", "3a", 0, 0, 0.2007], ["C", "3a", 0, 0, 0.5963], ["As", "3a", 0, 0, 0.7665]], "relaxed_in": "r²SCAN", "starting_structure": "a calculated one from the Alexandria database"}, "ground_state": {"method": "r²SCAN", "program": "our DFT code", "energy_above_hull_meV_per_atom": 82, "magnetic_order": "none"}, "notes_on_the_results": {"notes": ["Part of Hf 5d lies far down, among the s bands, which pull its lower mark down to −9.4 eV, and can pull its centre too, which comes out at −3.22 eV, so neither is given as a value.", "Within 1.5 eV of the Fermi level the density of states, per eV and atom and averaged over about 0.1 eV, is highest (0.66) at −0.25 eV. It stays above half of that from −0.68 to +0.38 eV. Within 1.5 eV of the Fermi level it is lowest (0.032) at +1.10 eV.", "The remaining notes are on the crystal's structure and ground state.", "Another structure of this formula, one from Alexandria in space group P6_3/mmc, lies 62 meV per atom below the crystal."]}, "run_times": {"this_property": ["Our DFT code, r²SCAN single point with density of states (4 atoms, 12×12×12 k-mesh, 22×22×22 k-mesh for the density of states): 41 s on 16 vCPUs (Intel Xeon)."]}}